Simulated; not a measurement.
{"formula": "CdInPS", "space_group": "R3m", "property": "shifts of the vibrations at Γ with pressure", "method": {"name": "harmonic modes at Γ, from force constants by displacements in r²SCAN+rVV10, in cells with 2% less and more volume, with the shape and atoms relaxed", "program": "The DFT code, with our own scripts for the modes and their slopes", "known_error": "In our tests on 14 insulators without moments, half of 62 measured slopes, all under 10 cm⁻¹ per GPa, were met within 0.4, and nine in ten within 1.1."}, "notes": ["A Grüneisen parameter is −d ln ν/d ln V, and a slope is that times the frequency over the bulk modulus, both at zero pressure and 0 K.", "Under 50 cm⁻¹ neither a Grüneisen parameter nor a slope counts as a value, since a small error in the forces can change them much.", "In our tests, two codes' Grüneisen parameters differed by up to 0.15 for lines above 170 cm⁻¹, and mostly by up to 0.4 for those from 90 to 150, and none under 90 was compared. For a line near 90 cm⁻¹ that pressure softens fast, they were −5.9 and −4.4.", "Polar modes are taken at their transverse frequencies.", "The remaining notes are on the crystal's structure and ground state.", "The gap in r²SCAN+rVV10 is typically 20 to 30% too narrow, by our tests."], "values": {"highest_mode_slope_cm-1_per_GPa": 6.1, "highest_mode_gruneisen_parameter": 1.28, "least_gruneisen_parameter_of_modes_from_50_cm-1": 0.8, "modes": [{"frequency_cm-1": 46, "symmetry": "E", "allowed_in": "Raman and infrared", "gruneisen_parameter": null, "slope_cm-1_per_GPa": null, "kinetic_energy_and_motion": "Cd 43%, In 40%"}, {"frequency_cm-1": 149, "symmetry": "A1", "allowed_in": "Raman and infrared", "gruneisen_parameter": 0.8, "slope_cm-1_per_GPa": 1.9, "kinetic_energy_and_motion": "Cd 54%, In 43%"}, {"frequency_cm-1": 224, "symmetry": "E", "allowed_in": "Raman and infrared", "gruneisen_parameter": 1.88, "slope_cm-1_per_GPa": 6.3, "kinetic_energy_and_motion": "S 81%, Cd 18%"}, {"frequency_cm-1": 267, "symmetry": "A1", "allowed_in": "Raman and infrared", "gruneisen_parameter": 1.54, "slope_cm-1_per_GPa": 6.2, "kinetic_energy_and_motion": "S 54%, P 24%, In 18%; stretches In–S"}, {"frequency_cm-1": 319, "symmetry": "E", "allowed_in": "Raman and infrared", "gruneisen_parameter": 1.36, "slope_cm-1_per_GPa": 6.5, "kinetic_energy_and_motion": "P 80%, In 20%; stretches In–P"}, {"frequency_cm-1": 320, "symmetry": "A1", "allowed_in": "Raman and infrared", "gruneisen_parameter": 1.28, "slope_cm-1_per_GPa": 6.1, "kinetic_energy_and_motion": "P 66%, S 32%"}], "bulk_modulus_GPa": 66, "percent_change_of_axes_for_1_percent_of_volume": {"a": 0.34, "c": 0.33}}, "structure": {"cell": {"a": 4.148, "c": 20.371}, "sites": [["Cd", "3a", 0, 0, 0], ["In", "3a", 0, 0, 0.4966], ["P", "3a", 0, 0, 0.1242], ["S", "3a", 0, 0, 0.6208]], "relaxed_in": "r²SCAN+rVV10", "starting_structure": "a calculated one, made by putting other elements into a structure from the Materials Project or the Crystallography Open Database and relaxing it with the learned potential PET-OMat"}, "ground_state": {"method": "r²SCAN+rVV10", "program": "dft", "energy_above_hull_meV_per_atom": 12, "magnetic_order": "none"}, "notes_on_the_results": {"notes": ["A separate calculation of its harmonic spectrum, by frozen waves, found no imaginary mode at its own wavevectors."]}, "run_times": {"this_property": ["r²SCAN+rVV10 relaxation in a fixed cell, 5 runs (4 atoms, 392 k-points): from 8 s (1 step) to 14 s (4 steps) on 4 vCPUs (AMD EPYC), summing to 57 s.", "r²SCAN+rVV10 finite-difference Γ-point phonons with their ground state, 4 runs (4 atoms): from 18 s (256 k-points) to 43 s (864 k-points) on 16 vCPUs (AMD EPYC), summing to 2.1 min.", "Together these used 37 vCPU-minutes."]}}